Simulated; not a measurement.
{"formula": "Sc4In3Sn", "space_group": "Pmma", "property": "Bader charges", "method": {"name": "r²SCAN, with Bader's analysis of the density", "program": "our DFT code", "known_error": "In our tests on over 100 crystals, our DFT code's and VASP's mean charges of an element differed by 0.01 e in the median, and by about 0.3 e at most, in perchlorates, where our DFT code's match a calculation with all the electrons."}, "notes": ["Sites are numbered by element in the order of the structure's list, and are given only where an element's atoms differ by 0.05 e or more.", "A Bader charge is not an oxidation state: in a salt it's usually smaller, and in an alloy it also counts how the atoms share the space.", "Our own script averages the atoms' charges, and gives any maximum of the density on a bond between two like atoms of a non-metal or metalloid to those atoms.", "Electrons between the atoms, as in an electride, count as an atom's unless the density has a maximum there.", "The values leave out spin–orbit coupling.", "The remaining notes are on the crystal's structure and ground state.", "r²SCAN can give a metal moments that are too large, or that the real one lacks, and can choose the wrong order."], "caution": "The crystal's structure or ground state is in some doubt; see the notes after the results.", "values": {"mean_charges_e": {"Sc": 1.21, "In": -1.16, "Sn": -1.35}, "charges_of_unlike_sites_e": {"Sc1": 1.18, "Sc2": 1.24, "In1": -1.11, "In2": -1.21, "In3": -1.18}, "mean_basin_volumes_Å3": {"Sc": 14.1, "In": 30.1, "Sn": 32.3}}, "structure": {"cell": {"a": 10.299, "b": 6.459, "c": 5.378}, "sites": [["Sc", "4g", 0, 0.2502, 0], ["Sc", "4k", 0.25, 0.2505, 0.3507], ["In", "2c", 0, 0, 0.5], ["In", "2e", 0.25, 0, 0.8543], ["In", "2f", 0.25, 0.5, 0.8604], ["Sn", "2d", 0, 0.5, 0.5]], "relaxed_in": "r²SCAN", "starting_structure": "a calculated one from the Alexandria database"}, "ground_state": {"method": "r²SCAN", "program": "our DFT code", "energy_above_hull_meV_per_atom": 62, "magnetic_order": "ferromagnetic", "kind_of_order_is_decided_in_this_method": false}, "notes_on_the_results": {"notes": ["The remaining notes are on the crystal's structure and ground state.", "The magnetic order is undecided, since the lowest states are too close to rank with confidence."]}, "run_times": {"this_property": ["Our DFT code, r²SCAN single point with Bader charges (16 atoms, 256 k-points, spin-polarised): 1.7 min on 16 vCPUs (Intel Xeon)."]}}